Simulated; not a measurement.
{"material": "P-3m1 Ta₂C(0001) on I4₁md TaAs(101)", "family": "joints between two conductors", "design": {"substrate": "TaAs", "film": "Ta2C", "fit": 1}, "method": "One abrupt interface between two stoichiometric slabs in vacuum, at 0 K, with the film strained to the substrate. Indices are on the axes of each space group's standard setting. Each crystal was relaxed beforehand in r²SCAN+rVV10 in VASP. The learned potential PET-MAD ranked its faces and endings, and with D3 chose the arrangement, and but for magnetic metals and some other magnets set the film's thinning and inner displacements and each slab's far face, which DFT holds as they are. r²SCAN+rVV10 in our DFT code (PAW, 480 eV, dipole correction) relaxed up to 6 Å on each side of the interface, and the same atoms of each slab alone, for up to three pairs of endings. The values are those of the pair with the highest work of separation less the cost of its two cuts, which is the potential's less what the bare slabs gain in DFT.", "check_against_measurements": {"summary": "The works were compared with published values for 30 pairs. The 6 pairs of solid elements, whose values rest on estimated surface energies, were 0.27 J/m² off (root mean square), but the 24 of a metal on a carbide, nitride or boride, mostly measured as liquid drops and then raised by 28% (the median by which the solid metals' calculated surface energies exceed their liquids' measured surface tensions), were 1.3 J/m² too high on average, and their differences hardly beat predicting none (1.15 against 1.26 J/m²). The work functions of 41 faces, nearly all of elements, were 0.31 eV off, and 0.11 eV too low on average. Works between other compounds, and the distance, are unchecked. About a fifth of the library was added after this comparison: most of its magnets, ordered alloys and semimetals, every crystal of over 24 atoms, and those with Pr, Nd or a noble gas.", "properties": {"work of separation": {"bar": "missed, with an error in a change of 1.18 J/m², against a bar of 0.45 and 1.44 for predicting no change", "least_change_taken_as_resolved": "1.45 J/m²"}, "contact potential": {"bar": "missed, with an error in a change of 0.41 eV, against a bar of 0.30 and 0.82 for predicting no change", "least_change_taken_as_resolved": "0.45 eV"}}}, "warnings": ["Nothing tests how far the two crystals would react in time, or whether this interface could be grown. Other faces, endings or oxygen contents can give very different values."], "caution": "Some of these results are doubtful; see the notes after them.", "substrate": {"formula": "TaAs", "space_group": "I4_1md", "lattice_lengths_A": [3.437, 3.437, 11.67], "face": "(101)", "cells_in_the_ending": 1, "outer_planes_before_relaxing": "As, Ta at 0.6 Å, Ta at 1.4 Å, As at 2.5 Å", "on_the_relaxed_bare_face": "each element's outermost atom lies at a depth of 0.0 Å for As and 0.8 Å for Ta", "bare_work_function_eV": 4.68}, "film": {"formula": "Ta2C", "space_group": "P-3m1", "lattice_lengths_A": [3.103, 3.103, 4.935], "face": "(0001)", "cells_in_the_ending": 1, "outer_planes_before_relaxing": "Ta, C at 1.3 Å, Ta at 2.5 Å", "on_the_relaxed_bare_face": "each element's outermost atom lies at a depth of 0.0 Å for Ta and 1.3 Å for C", "note": "The lattice lengths are the unstrained crystal's, and the bare levels the strained film's.", "bare_work_function_eV": 5.08}, "fit": "8 cells of Ta₂C(0001) on 3 of TaAs(101), with [14-50] along [1-3-1], in 62.7 Å² and 120 atoms; the film is strained by −2.0% and −4.0% in the plane and +2.2% along its normal", "values": {"work_of_separation_J_per_m2": 4.29, "shortest_distance_across_A": 2.45, "contact_potential_eV": 0.4}, "standard_errors": {}, "definitions": {"work_of_separation_J_per_m2": "The energy to part the interface into two relaxed slabs, with the film still strained.", "shortest_distance_across_A": "The shortest distance between an atom of the substrate and one of the film.", "contact_potential_eV": "The film's work function less the substrate's, on the bare faces that join."}, "search": ["the learned potential PET-MAD, with D3's dispersion, relaxed 32 placings of 2 pairs of endings, and has a work of separation of 4.67 J/m² for this one", "TaAs ends, before relaxing and in one cell of its face, in As, Ta at 0.6 Å, Ta at 1.4 Å, As at 2.5 Å", "Ta₂C ends, before relaxing and in one cell of its face, in Ta, C at 1.3 Å, Ta at 2.5 Å"], "other_endings": ["in the same DFT with TaAs ending in As, As at 0.8 Å, Ta at 1.4 Å, Ta at 2.2 Å, which ranks 0.79 J/m² behind: contact potential −0.39 eV and work of separation 3.62 J/m², with a bare work function of 5.47 eV for TaAs and Ta–As nearest across (its joined cell's furthest atom, of As, moved 0.36 Å)"], "bonding": "shortest distance across 2.45 Å (Ta–As, the film's atom first); contacts within 1.17 times their covalent radii and 0.7 Å of both atoms' shortest: Ta–As 11.2 per nm² at 2.45–2.73 Å, Ta–Ta 14.3 per nm² at 2.78–3.37 Å", "structure": {"cell_A": [[-5.156, -6.083, 0.0], [5.156, -6.083, 0.0], [0.0, 0.0, 40.32]], "symbols": "As Ta Ta As As Ta Ta As As Ta Ta As As Ta Ta As As Ta Ta As As Ta Ta As As Ta Ta As As Ta Ta As As Ta Ta As As Ta Ta As As Ta Ta As As Ta Ta As Ta C Ta Ta C Ta Ta C Ta Ta C Ta Ta C Ta Ta C Ta Ta C Ta Ta C Ta Ta C Ta Ta C Ta Ta C Ta Ta C Ta Ta C Ta Ta C Ta Ta C Ta Ta C Ta Ta C Ta Ta C Ta Ta C Ta Ta C Ta Ta C Ta Ta C Ta Ta C Ta Ta C Ta", "substrate_atoms": 48, "positions_from_the_learned_potential_A": [[-0.02, -4.14, 6.68], [3.44, -6.24, 7.98], [-1.72, -3.73, 8.64], [0.0, -1.77, 9.16], [-0.0, -5.04, 10.13], [3.44, -7.44, 11.15], [-1.72, -4.62, 12.01], [0.0, -2.75, 12.54], [0.0, -6.04, 13.36], [-1.7, -2.32, 14.46], [-1.72, -5.57, 15.26], [-0.0, -3.7, 15.91], [3.47, -6.98, 16.63], [-1.76, -3.19, 17.84], [0.11, -0.77, 18.57], [-0.15, -4.84, 18.99], [3.42, -4.14, 6.68], [-3.44, -6.24, 7.98], [1.72, -3.73, 8.64], [-1.72, -7.85, 9.16], [3.44, -5.04, 10.13], [-3.44, -7.44, 11.15], [1.72, -4.62, 12.01], [-1.72, -8.83, 12.54], [3.44, -6.04, 13.36], [1.72, -2.37, 14.43], [1.72, -5.58, 15.3], [-1.72, -9.78, 15.91], [-3.43, -7.07, 16.56], [1.72, -3.23, 17.98], [-1.81, -6.86, 18.58], [3.58, -4.85, 18.99], [-3.46, -4.14, 6.68], [0.0, -6.24, 7.98], [-0.0, -9.81, 8.64], [1.72, -7.85, 9.16], [-3.44, -5.04, 10.13], [-0.0, -7.44, 11.15], [0.0, -10.71, 12.01], [1.72, -8.83, 12.54], [-3.44, -6.04, 13.36], [-0.02, -8.41, 14.45], [0.0, -11.66, 15.26], [1.72, -9.75, 15.8], [-0.03, -6.98, 16.62], [0.03, -9.27, 17.82], [1.7, -6.59, 18.51], [-3.44, -4.89, 18.57], [0.8, -3.26, 33.64], [-0.06, -4.79, 32.34], [-0.91, -3.27, 31.04], [0.83, -3.26, 28.6], [-0.03, -4.78, 27.31], [-0.88, -3.26, 26.02], [0.87, -3.26, 23.57], [0.01, -4.76, 22.33], [-0.81, -3.23, 20.97], [3.38, -7.82, 33.64], [-2.64, -3.26, 32.34], [1.66, -7.83, 31.04], [3.41, -7.83, 28.6], [-2.6, -3.26, 27.31], [1.7, -7.83, 26.02], [3.43, -7.84, 23.58], [-2.55, -3.29, 22.28], [1.74, -7.9, 20.96], [-1.78, -7.82, 33.64], [2.52, -3.26, 32.34], [-3.49, -7.83, 31.04], [-1.75, -7.83, 28.6], [2.55, -3.26, 27.31], [-3.46, -7.83, 26.02], [-1.72, -7.84, 23.57], [2.59, -3.26, 22.27], [-3.43, -7.83, 20.95], [-4.36, -6.3, 33.64], [-0.06, -1.74, 32.34], [4.24, -6.31, 31.04], [-4.32, -6.31, 28.6], [-0.03, -1.74, 27.31], [4.27, -6.31, 26.02], [-4.3, -6.31, 23.58], [0.01, -1.74, 22.31], [4.26, -6.32, 21.08], [3.38, -4.78, 33.64], [2.52, -6.31, 32.34], [1.66, -4.79, 31.04], [3.41, -4.78, 28.6], [2.55, -6.31, 27.31], [1.7, -4.79, 26.02], [3.44, -4.79, 23.56], [2.53, -6.33, 22.3], [1.72, -4.79, 20.98], [-1.78, -4.78, 33.64], [-2.64, -6.31, 32.34], [-3.49, -4.79, 31.04], [-1.75, -4.78, 28.6], [-2.6, -6.31, 27.31], [-3.46, -4.79, 26.02], [-1.72, -4.78, 23.59], [-2.57, -6.32, 22.31], [-3.41, -4.82, 21.03], [0.8, -9.35, 33.64], [-0.06, -10.87, 32.34], [-0.91, -9.35, 31.04], [0.83, -9.35, 28.6], [-0.03, -10.87, 27.31], [-0.88, -9.35, 26.02], [0.86, -9.35, 23.56], [0.0, -10.86, 22.26], [-0.89, -9.3, 20.94], [0.8, -6.3, 33.64], [-0.06, -7.83, 32.34], [-0.91, -6.31, 31.04], [0.83, -6.31, 28.6], [-0.03, -7.83, 27.31], [-0.88, -6.31, 26.02], [0.86, -6.32, 23.59], [0.02, -7.85, 22.28], [-0.81, -6.3, 21.08]], "relaxed_positions_A": [[-0.02, -4.14, 6.68], [3.44, -6.24, 7.98], [-1.72, -3.73, 8.64], [0.0, -1.77, 9.16], [-0.0, -5.04, 10.13], [3.44, -7.44, 11.15], [-1.72, -4.62, 12.01], [0.0, -2.75, 12.54], [0.0, -6.04, 13.36], [-1.7, -2.31, 14.47], [-1.72, -5.58, 15.28], [0.01, -3.71, 15.92], [3.47, -6.98, 16.67], [-1.75, -3.19, 17.8], [0.15, -0.72, 18.58], [-0.15, -4.83, 19.03], [3.42, -4.14, 6.68], [-3.44, -6.24, 7.98], [1.72, -3.73, 8.64], [-1.72, -7.85, 9.16], [3.44, -5.04, 10.13], [-3.44, -7.44, 11.15], [1.72, -4.62, 12.01], [-1.72, -8.83, 12.54], [3.44, -6.04, 13.36], [1.72, -2.35, 14.44], [1.72, -5.6, 15.31], [-1.73, -9.8, 15.92], [-3.43, -7.09, 16.57], [1.72, -3.24, 18.04], [-1.84, -6.83, 18.59], [3.57, -4.84, 19.04], [-3.46, -4.14, 6.68], [0.0, -6.24, 7.98], [-0.0, -9.81, 8.64], [1.72, -7.85, 9.16], [-3.44, -5.04, 10.13], [-0.0, -7.44, 11.15], [0.0, -10.71, 12.01], [1.72, -8.83, 12.54], [-3.44, -6.04, 13.36], [-0.02, -8.4, 14.47], [0.0, -11.66, 15.28], [1.72, -9.77, 15.82], [-0.03, -6.99, 16.67], [0.03, -9.29, 17.81], [1.71, -6.57, 18.55], [-3.42, -4.83, 18.65], [0.8, -3.28, 33.69], [-0.06, -4.8, 32.39], [-0.92, -3.28, 31.09], [0.83, -3.28, 28.64], [-0.03, -4.8, 27.35], [-0.89, -3.28, 26.06], [0.87, -3.26, 23.6], [0.01, -4.77, 22.37], [-0.82, -3.24, 21.01], [3.38, -7.84, 33.69], [-2.64, -3.28, 32.39], [1.66, -7.84, 31.09], [3.41, -7.84, 28.64], [-2.61, -3.28, 27.35], [1.69, -7.84, 26.06], [3.43, -7.85, 23.61], [-2.56, -3.3, 22.32], [1.74, -7.9, 21.0], [-1.78, -7.84, 33.69], [2.52, -3.28, 32.39], [-3.5, -7.84, 31.09], [-1.75, -7.84, 28.64], [2.55, -3.28, 27.35], [-3.46, -7.84, 26.06], [-1.71, -7.85, 23.6], [2.58, -3.26, 22.32], [-3.44, -7.83, 20.99], [-4.36, -6.32, 33.69], [-0.06, -1.76, 32.39], [4.24, -6.32, 31.09], [-4.33, -6.32, 28.64], [-0.03, -1.76, 27.35], [4.27, -6.32, 26.06], [-4.31, -6.32, 23.62], [0.01, -1.75, 22.35], [4.24, -6.34, 21.11], [3.38, -4.8, 33.69], [2.52, -6.32, 32.39], [1.66, -4.8, 31.09], [3.41, -4.8, 28.64], [2.55, -6.32, 27.35], [1.69, -4.8, 26.06], [3.43, -4.8, 23.6], [2.53, -6.34, 22.35], [1.71, -4.79, 21.04], [-1.78, -4.8, 33.69], [-2.64, -6.32, 32.39], [-3.5, -4.8, 31.09], [-1.75, -4.8, 28.64], [-2.61, -6.32, 27.35], [-3.46, -4.8, 26.06], [-1.72, -4.79, 23.61], [-2.57, -6.33, 22.36], [-3.42, -4.84, 21.1], [0.8, -9.36, 33.69], [-0.06, -10.88, 32.39], [-0.92, -9.36, 31.09], [0.83, -9.36, 28.64], [-0.03, -10.88, 27.35], [-0.89, -9.36, 26.06], [0.86, -9.37, 23.58], [-0.02, -10.88, 22.29], [-0.91, -9.31, 20.99], [0.8, -6.32, 33.69], [-0.06, -7.84, 32.39], [-0.92, -6.32, 31.09], [0.83, -6.32, 28.64], [-0.03, -7.84, 27.35], [-0.89, -6.32, 26.06], [0.85, -6.33, 23.62], [0.02, -7.85, 22.32], [-0.81, -6.31, 21.12]], "largest_force_eV_per_A": 0.053}, "notes_on_the_results": {"warnings": ["TaAs has few states at its Fermi level, which its faces, strain or doping can therefore move, and it's calculated without spin–orbit coupling."]}, "run_times": ["structure search with the learned potential PET-MAD and D3 (120 atoms): 253 s on 16 vCPUs (AMD EPYC).", "r²SCAN+rVV10 relaxation of a slab in our DFT code, 5 runs (48 to 120 atoms): 59 to 382 s each on 16 vCPUs (AMD EPYC, Intel Xeon).", "r²SCAN+rVV10 single point of a slab in our DFT code, 2 runs (120 atoms): 284 to 581 s each on 60 vCPUs (AMD EPYC, Intel Xeon).", "r²SCAN+rVV10 single point of a slab in our DFT code, 3 runs (48 to 72 atoms): 122 to 197 s each on 16 vCPUs (AMD EPYC)."]}